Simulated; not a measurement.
{"subject": "wurtzite CdSe with I on 2.78% of the Se sites (4.9×10²⁰ cm⁻³)", "series": ["Dopants on 2.78% of the Se sites of wurtzite CdSe (4.9×10²⁰ cm⁻³)", "I on Se in wurtzite CdSe"], "host": {"name": "wurtzite CdSe", "space_group": "P6_3mc", "conventional_vectors_ang": {"a": [2.158, 3.738, 0.0], "b": [2.158, -3.738, 0.0], "c": [0.0, 0.0, -7.043]}, "about": "Its lattice was relaxed beforehand in our DFT code, with r²SCAN+rVV10.", "conduction_edge_at": "Γ", "valence_edge_at": "Γ"}, "cell": {"about": "One neutral dopant in a periodic cell with the undoped lattice, so the dopants form an ordered array, all of them substitutional, with no pairs, clusters or compensating defects. It doesn't show whether so much can be dissolved, or how much of it would be active in a real sample. In particular, one neutral dopant can't form a negative DX centre by taking another's electron.", "formula": "Cd36Se35I", "nearest_dopants_apart_ang": 12.9, "vectors_ang": [[6.474, -11.214, 0.0], [-6.474, -11.214, 0.0], [0.0, 0.0, -14.086]]}, "structure": {"method": "r²SCAN in VASP 6.6.1 (our patched build), on a k-mesh of 3×3×3, through Γ, with our own optimiser. PBEsol first relaxed 6 starts with no symmetry in a cell of 72 atoms: the dopant on its site, with its neighbours moved out or in, with a bond broken in either of two ways, and shaken. r²SCAN then relaxed the lowest few there, each with the symmetry that it nearly had, and the best once more with no symmetry and a bond stretched. A form with less symmetry is taken only if it's lower by about 0.03 eV. In r²SCAN, a dopant whose valence differs from the replaced atom's began with a moment, and unless one is given lost it, or was lower without it. A hybrid's own relaxation, which wasn't run, might trap a carrier that this leaves free.", "site": "Se site, beside 4 Cd", "point_group": "3m", "keeps_the_site's_symmetry": true, "dopant's_move_ang": 0.01, "bonds_ang": ["Cd 2.992", "Cd 2.992", "Cd 2.992", "Cd 3.010"], "the_replaced_atom's_bonds_ang": ["Cd 2.641", "Cd 2.641", "Cd 2.641", "Cd 2.646"], "atoms_near_the_dopant_ang": ["I 0.000 0.000 0.000", "Cd 0.000 2.815 1.013", "Cd -2.438 -1.408 1.013", "Cd 2.438 -1.408 1.013", "Cd 0.000 0.000 -3.010"]}, "lattice_strain": {"method": "r²SCAN in VASP 6.6.1 (our patched build): the doped cell's stress, less the undoped cell's and corrected for the plane waves' cutoff and the forces left on its atoms, over the host's stiffness. This is the strain that would free the cell, to first order, averaged over the dopant's orientations. It includes the free carriers' own effect. The bands below are at the undoped lattice, and the gap's further change is the undoped host's under this strain, in r²SCAN.", "known_error": "Against measured lattices, for 17 dopants in Si, Ge, diamond, GaAs, GaSb and two oxides, the median error in the strain over the dopants' density was 0.25 Å³, or 9%, with every sign right, which passed our check. In those oxides, Nb's in SrTiO₃ was 1% too large, and Sn's in In₂O₃ 37% too small. It has no layered host.", "mean_linear_strain_percent": 0.42, "by_axis_percent": {"across c": 0.363, "along c": 0.533}, "linear_strain_over_the_dopants'_density_ang3": 8.58, "gap's_further_change_eV": -0.033}, "bands": {"method": "Each method is a self-consistent run in VASP 6.6.1 (our patched build) on the structure above, with a Gaussian smearing of 0.08 eV and no spin–orbit coupling. Our own script unfolds its orbitals by projecting them on the host's Bloch states. A doped cell's band edge is where most of the weight of the host's edge state has gone, so the dopant's own states may lie in the gap beyond it. Where the dopant splits degenerate states, an edge or valley is the mean of those that fold onto one k-point of the cell. Changes are from the same cell with no dopant, and an edge's own shift is against the mean potential at the cores of the host's atoms beyond the dopant's neighbours. A share on an atom is that of the weight within all the atoms' spheres. Carriers count as free where over half of their orbital (or 35%, if that gives a whole number of them) lies on the host's few states nearest the edge, or nearly all on its nearest dozen, and the edge itself holds some. Two filled orbitals that share one such state evenly count as one. The plane waves reach 330 eV, with the PAW files Cd_GW, I_GW and Se_GW. The undoped host's Fermi surface for that many carriers comes from fine k-meshes of its primitive cell, in the same method, at 0 K, and gives the rigid bands' values. The unfolded band's shift and slope at one pair of k-points then give the values with the dopant, and those with the same carriers in a uniform background in its place. Those points lie away from the array's Bragg planes, on HSE06's surface for the nearest of 0.5, 1, 2 or 3 carriers in the cell. An ordered array also slows an orbital just by mixing in the host's states that it folds nearby, as a random alloy wouldn't. So the slope is divided by that which the same mixture of up to 14 of the nearest would have in the rigid bands. The Fermi level and the edges keep the array's repulsion between those states, except among nearly level ones, whose mean is taken. The optical mass is ne²/ε₀ωp², with ωp unscreened, so a measured plasma edge lies lower by about √ε∞. It has no enhancement by phonons. None of these functionals has the carriers' dynamical screening, which narrows a real doped crystal's gap, and only the hybrid has part of their exchange. The absorption edge is the lowest vertical transition that the carriers don't block, whether or not it's allowed, with no excitons or band tails. The band that holds no carriers is taken to shift as its edge does. The array folds host states near the conduction edge onto each other, and the dopant's self-consistent potential mixes them. The scattering potential is the root-mean-square matrix element between those that first become nearly level, about 0.98 eV from the edge and 0.45 Å⁻¹ apart, times the cell's volume. Where a second band is nearly level at the same wavevector, the mean includes the element with it too, which may be zero by symmetry. In the Born approximation the rate of scattering between them goes as its square. It isn't a mobility, and says nothing of scattering between other states. It's left out where the dopant mixes them strongly with further levels.", "known_error": "The masses missed our check against measured plasma energies: for 10 pairs of host and dopant, HSE06's median error was 32%, and the meta-GGAs' 19 to 34%. In HSE06, Mo in In₂O₃ got no mass, and counts as a miss. P in Ge was within 1%, Sn in In₂O₃ about 10% too light, C in GaAs 45% too heavy, and Nb in SrTiO₃ 65% too light. Two labs' masses for Al in ZnO themselves differ by a factor of 1.8. The rise of the absorption edge, or of the Fermi level over the valence edge, missed our check: for 10 donors in oxides and GaN, HSE06's was always above the measured one, by a median of 0.24 eV, or 82%, and the meta-GGAs' by 0.23 to 0.29 eV. It had the right order in 39 of the 41 pairs of one lab's samples that differ by over 0.05 eV. The gap's narrowing by carriers missed our check: for Si in β-Ga₂O₃ and Zn in GaAs, HSE06 gave only about 12% of that inferred from measurements, and the meta-GGAs about 5%. In our tests on F in ZnO and Al in Si, a cutoff of 620 eV with finer grids moved the meta-GGAs' change of gap, Fermi level and mass by at most 1%. For Al in 54 atoms of Si, a finer k-mesh moved HSE06's by 3%, 1% and under 1%. The array's shape matters. For 147 dopants in two shapes of cell, scaled to one concentration, r²SCAN's change of gap differed by a median of 0.012 eV (28% of it), and for one in ten by over 0.04 eV, or more than its own size. Between two shapes of cell, for 120 donors and acceptors in r²SCAN, the dopant's effect on the Fermi level differed by a median of 0.006 eV (2% of its depth), and for one in ten by over 0.04 eV (9%). Its effect on the mass differed by under 4% of the mass for nine in ten.", "HSE06, a screened hybrid": {"k_mesh": "2×2×2, shifted off Γ", "spin": "It was run without spin.", "outcome": "Each dopant gives 1 free electron to the host's conduction band, or 4.9×10²⁰ cm⁻³.", "undoped_gap_eV": 1.556, "gap_change_eV": -0.034, "conduction_edge": {"shift_eV": -0.065, "weight_kept_percent": 99, "on_the_dopant_percent": 0.8}, "valence_edge": {"shift_eV": -0.031, "weight_kept_percent": 96, "on_the_dopant_percent": 0.7}, "free_electrons": {"with_the_dopant": {"fermi_level_above_the_conduction_edge_eV": 1.112, "fermi_level_above_the_valence_edge_eV": 2.634, "absorption_edge's_rise_eV": 1.23, "optical_mass_in_electron_masses": 0.313, "unscreened_plasma_energy_eV": 1.47}, "undoped_in_a_uniform_background": {"gap_change_eV": -0.058, "fermi_level_above_the_conduction_edge_eV": 1.124, "absorption_edge's_rise_eV": 1.219, "optical_mass_in_electron_masses": 0.311, "unscreened_plasma_energy_eV": 1.47}, "undoped_with_rigid_bands": {"fermi_level_above_the_conduction_edge_eV": 1.107, "absorption_edge's_rise_eV": 1.259, "optical_mass_in_electron_masses": 0.314, "optical_mass_by_axis": {"across c": 0.326, "along c": 0.293}, "unscreened_plasma_energy_eV": 1.46, "states_at_the_fermi_level_per_eV_cm3": 1e+21}}, "band_at_the_fermi_surface": {"slope_over_the_undoped_band's": 1.0, "with_only_the_seven_nearest_put_down_to_the_array": 1.0, "with_the_array's_own_slowing": 1.0, "weight_kept_percent": 99, "on_the_dopant_percent": 1.2, "mostly_in_its_shell": "p", "on_the_replaced_atom_when_undoped_percent": 1.5}, "scattering_potential_for_electrons_eV_ang3": 7.0}, "r²SCAN, a meta-GGA": {"k_mesh": "4×4×4, shifted off Γ", "spin": "It was run without spin.", "outcome": "Each dopant gives 1 free electron to the host's conduction band, or 4.9×10²⁰ cm⁻³.", "undoped_gap_eV": 1.12, "gap_change_eV": 0.007, "conduction_edge": {"shift_eV": -0.02, "weight_kept_percent": 99, "on_the_dopant_percent": 0.7}, "valence_edge": {"shift_eV": -0.027, "weight_kept_percent": 96, "on_the_dopant_percent": 0.6}, "free_electrons": {"with_the_dopant": {"fermi_level_above_the_conduction_edge_eV": 1.087, "fermi_level_above_the_valence_edge_eV": 2.214, "absorption_edge's_rise_eV": 1.237, "optical_mass_in_electron_masses": 0.334, "unscreened_plasma_energy_eV": 1.42}, "undoped_in_a_uniform_background": {"gap_change_eV": -0.014, "fermi_level_above_the_conduction_edge_eV": 1.1, "absorption_edge's_rise_eV": 1.229, "optical_mass_in_electron_masses": 0.332, "unscreened_plasma_energy_eV": 1.43}, "undoped_with_rigid_bands": {"fermi_level_above_the_conduction_edge_eV": 1.096, "absorption_edge's_rise_eV": 1.239, "optical_mass_in_electron_masses": 0.332, "optical_mass_by_axis": {"across c": 0.344, "along c": 0.31}, "unscreened_plasma_energy_eV": 1.42, "states_at_the_fermi_level_per_eV_cm3": 1.1e+21}, "rigid_bands'_change_with_spin_orbit_coupling": {"fermi_level's_depth_eV": 0.002, "optical_mass_percent": 0}}, "band_at_the_fermi_surface": {"slope_over_the_undoped_band's": 0.99, "with_only_the_seven_nearest_put_down_to_the_array": 0.99, "with_the_array's_own_slowing": 0.99, "weight_kept_percent": 99, "on_the_dopant_percent": 1.2, "mostly_in_its_shell": "p", "on_the_replaced_atom_when_undoped_percent": 1.5}, "scattering_potential_for_electrons_eV_ang3": 4.0}, "TASK, a meta-GGA made for band gaps": {"k_mesh": "4×4×4, shifted off Γ", "spin": "It was run without spin.", "outcome": "Each dopant gives 1 free electron to the host's conduction band, or 4.9×10²⁰ cm⁻³.", "undoped_gap_eV": 2.083, "gap_change_eV": -0.02, "conduction_edge": {"shift_eV": -0.044, "weight_kept_percent": 99, "on_the_dopant_percent": 0.6}, "valence_edge": {"shift_eV": -0.024, "weight_kept_percent": 95, "on_the_dopant_percent": 0.5}, "free_electrons": {"with_the_dopant": {"fermi_level_above_the_conduction_edge_eV": 0.952, "fermi_level_above_the_valence_edge_eV": 3.014, "absorption_edge's_rise_eV": 1.074, "optical_mass_in_electron_masses": 0.341, "unscreened_plasma_energy_eV": 1.41}, "undoped_in_a_uniform_background": {"gap_change_eV": -0.04, "fermi_level_above_the_conduction_edge_eV": 0.964, "absorption_edge's_rise_eV": 1.067, "optical_mass_in_electron_masses": 0.338, "unscreened_plasma_energy_eV": 1.41}, "undoped_with_rigid_bands": {"fermi_level_above_the_conduction_edge_eV": 0.955, "absorption_edge's_rise_eV": 1.098, "optical_mass_in_electron_masses": 0.34, "optical_mass_by_axis": {"across c": 0.357, "along c": 0.31}, "unscreened_plasma_energy_eV": 1.41, "states_at_the_fermi_level_per_eV_cm3": 1.1e+21}}, "band_at_the_fermi_surface": {"slope_over_the_undoped_band's": 1.0, "with_only_the_seven_nearest_put_down_to_the_array": 0.99, "with_the_array's_own_slowing": 0.99, "weight_kept_percent": 99, "on_the_dopant_percent": 1.0, "mostly_in_its_shell": "p", "on_the_replaced_atom_when_undoped_percent": 1.3}, "scattering_potential_for_electrons_eV_ang3": 26.0}, "LAK, a meta-GGA made for gaps and bonding": {"k_mesh": "4×4×4, shifted off Γ", "spin": "It was run without spin.", "outcome": "Each dopant gives 1 free electron to the host's conduction band, or 4.9×10²⁰ cm⁻³.", "undoped_gap_eV": 1.469, "gap_change_eV": 0.012, "conduction_edge": {"shift_eV": -0.015, "weight_kept_percent": 99, "on_the_dopant_percent": 0.8}, "valence_edge": {"shift_eV": -0.027, "weight_kept_percent": 96, "on_the_dopant_percent": 0.6}, "free_electrons": {"with_the_dopant": {"fermi_level_above_the_conduction_edge_eV": 1.007, "fermi_level_above_the_valence_edge_eV": 2.488, "absorption_edge's_rise_eV": 1.16, "optical_mass_in_electron_masses": 0.339, "unscreened_plasma_energy_eV": 1.41}, "undoped_in_a_uniform_background": {"gap_change_eV": -0.003, "fermi_level_above_the_conduction_edge_eV": 1.017, "absorption_edge's_rise_eV": 1.155, "optical_mass_in_electron_masses": 0.337, "unscreened_plasma_energy_eV": 1.41}, "undoped_with_rigid_bands": {"fermi_level_above_the_conduction_edge_eV": 1.016, "absorption_edge's_rise_eV": 1.157, "optical_mass_in_electron_masses": 0.337, "optical_mass_by_axis": {"across c": 0.348, "along c": 0.316}, "unscreened_plasma_energy_eV": 1.41, "states_at_the_fermi_level_per_eV_cm3": 1.1e+21}}, "band_at_the_fermi_surface": {"slope_over_the_undoped_band's": 0.99, "with_only_the_seven_nearest_put_down_to_the_array": 0.99, "with_the_array's_own_slowing": 0.99, "weight_kept_percent": 99, "on_the_dopant_percent": 1.2, "mostly_in_its_shell": "p", "on_the_replaced_atom_when_undoped_percent": 1.5}, "scattering_potential_for_electrons_eV_ang3": 17.0}, "agreement": "The methods agree on the number of free carriers. At the undoped lattice the gap narrows in HSE06 and TASK, and changes by no more than 0.01 eV in r²SCAN, and widens in LAK. Against the rigid bands', the optical mass changes by no more than 8% in HSE06, r²SCAN, TASK and LAK."}, "run_times": ["PBEsol relaxation of a doped cell in VASP, 6 runs (72 atoms): 420 to 996 s each on 16 vCPUs (AMD EPYC, Intel Xeon).", "r²SCAN relaxation of a doped cell in VASP, 2 runs (72 atoms): 2,568 to 2,801 s each on 32 vCPUs (AMD EPYC).", "r²SCAN bands of the doped cell in VASP (72 atoms): 1,542 s on 32 vCPUs (AMD EPYC).", "r²SCAN stress of the doped cell in VASP (72 atoms): 1,182 s on 32 vCPUs (Intel Xeon).", "r²SCAN stress of the undoped cell in VASP (72 atoms): 934 s on 32 vCPUs (AMD EPYC).", "r²SCAN bands of the undoped cell in VASP (72 atoms): 1,562 s on 32 vCPUs (AMD EPYC).", "r²SCAN bands of the undoped cell with carriers in a uniform background in VASP (72 atoms): 929 s on 32 vCPUs (AMD EPYC).", "TASK bands of the doped cell in VASP (72 atoms): 1,171 s on 32 vCPUs (Intel Xeon).", "TASK bands of the undoped cell in VASP (72 atoms): 1,154 s on 32 vCPUs (Intel Xeon).", "TASK bands of the undoped cell with carriers in a uniform background in VASP (72 atoms): 1,130 s on 32 vCPUs (Intel Xeon).", "LAK bands of the doped cell in VASP (72 atoms): 926 s on 32 vCPUs (Intel Xeon).", "LAK bands of the undoped cell in VASP (72 atoms): 856 s on 32 vCPUs (AMD EPYC).", "LAK bands of the undoped cell with carriers in a uniform background in VASP (72 atoms): 986 s on 32 vCPUs (AMD EPYC).", "HSE06 bands of the doped cell in VASP (72 atoms): 10,878 s on 32 vCPUs (AMD EPYC).", "HSE06 bands of the undoped cell in VASP (72 atoms): 9,563 s on 32 vCPUs (AMD EPYC).", "HSE06 bands of the undoped cell with carriers in a uniform background in VASP (72 atoms): 7,995 s on 32 vCPUs (AMD EPYC)."]}